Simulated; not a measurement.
{"formula": "AlVO4", "space_group": "P6_3mc", "property": "infrared spectrum", "method": {"name": "r²SCAN, from the harmonic vibrations at Γ and the Born charges", "program": "dft", "known_error": "In our tests of r²SCAN on 200 measured infrared and Raman lines of 41 crystals, half of the frequencies were within 1.6% and nine in ten within 7%, soft ones worst, but no intensity was compared with a measurement."}, "notes": ["Only a few kinds of bond are examined in naming a mode's motion, so it may also stretch others.", "The lines are at their harmonic, transverse frequencies, and a negative one is imaginary. Stability away from Γ wasn't calculated. Intensities are areas, averaged over directions and for a mole of the formula as it's written. A relative one has the largest as 100, and is null where symmetry forbids the line. Brackets give the direction of the field that is absorbed. Only the main shares of the kinetic energy are given.", "The remaining notes are on the crystal's structure and ground state.", "In our tests on thirteen oxides of pentavalent V, the gap in r²SCAN was from 13% narrower than the measured one to 30% wider, and more often wider."], "caution": "Some of these results are doubtful; see the notes after them.", "structure": {"cell": {"a": 5.624, "c": 9.169}, "sites": [["Al", "2b", "1/3", "2/3", 0], ["V", "2b", "1/3", "2/3", 0.3754], ["O", "2b", "1/3", "2/3", 0.1903], ["O", "6c", 0.4977, 0.5023, 0.4369]], "relaxed_in": "r²SCAN", "starting_structure": "a calculated one from the Open Quantum Materials Database"}, "values": {"infrared_active_lines": 9, "strongest_line_cm-1": 916, "its_intensity_km_per_mol": 3781, "total_intensity_km_per_mol": 6842, "highest_polar_longitudinal_frequency_cm-1": 1083, "lines": [{"frequency_cm-1": -20, "symmetry": "B2", "relative_intensity": null, "raman_active": false, "kinetic_energy": "O 100%"}, {"frequency_cm-1": -17, "symmetry": "E1 (⊥ c)", "relative_intensity": 0, "raman_active": true, "kinetic_energy": "O 100%"}, {"frequency_cm-1": -16, "symmetry": "A2", "relative_intensity": null, "raman_active": false, "kinetic_energy": "O 100%"}, {"frequency_cm-1": -11, "symmetry": "E2", "relative_intensity": null, "raman_active": true, "kinetic_energy": "O 59%, V 27%"}, {"frequency_cm-1": 198, "symmetry": "E2", "relative_intensity": null, "raman_active": true, "kinetic_energy": "O 88%"}, {"frequency_cm-1": 253, "symmetry": "B1", "relative_intensity": null, "raman_active": false, "kinetic_energy": "O 69%, V 30%"}, {"frequency_cm-1": 274, "symmetry": "E2", "relative_intensity": null, "raman_active": true, "kinetic_energy": "O 90%"}, {"frequency_cm-1": 321, "symmetry": "E1 (⊥ c)", "relative_intensity": 0, "raman_active": true, "kinetic_energy": "O 100%"}, {"frequency_cm-1": 334, "symmetry": "B1", "relative_intensity": null, "raman_active": false, "kinetic_energy": "O 36%, Al 34%, V 30%"}, {"frequency_cm-1": 342, "symmetry": "E2", "relative_intensity": null, "raman_active": true, "kinetic_energy": "O 80%"}, {"frequency_cm-1": 359, "symmetry": "A1 (∥ c)", "relative_intensity": 6, "raman_active": true, "kinetic_energy": "O 74%"}, {"frequency_cm-1": 361, "symmetry": "E1 (⊥ c)", "relative_intensity": 11, "raman_active": true, "kinetic_energy": "O 74%"}, {"frequency_cm-1": 545, "symmetry": "B1", "relative_intensity": null, "raman_active": false, "kinetic_energy": "Al 56%, V 22%, O 22%"}, {"frequency_cm-1": 560, "symmetry": "A1 (∥ c)", "relative_intensity": 5, "raman_active": true, "kinetic_energy": "Al 64%, V 33%"}, {"frequency_cm-1": 560, "symmetry": "E1 (⊥ c)", "relative_intensity": 9, "raman_active": true, "kinetic_energy": "Al 64%, V 33%"}, {"frequency_cm-1": 566, "symmetry": "E2", "relative_intensity": null, "raman_active": true, "kinetic_energy": "Al 64%, V 32%"}, {"frequency_cm-1": 913, "symmetry": "E2", "relative_intensity": null, "raman_active": true, "kinetic_energy": "O 78%, V 19%", "motion": "stretches V–O and Al–O"}, {"frequency_cm-1": 914, "symmetry": "A1 (∥ c)", "relative_intensity": 50, "raman_active": true, "kinetic_energy": "O 79%, V 19%", "motion": "stretches V–O and Al–O"}, {"frequency_cm-1": 916, "symmetry": "E1 (⊥ c)", "relative_intensity": 100, "raman_active": true, "kinetic_energy": "O 79%, V 19%", "motion": "stretches V–O and Al–O"}, {"frequency_cm-1": 1055, "symmetry": "A1 (∥ c)", "relative_intensity": 0, "raman_active": true, "kinetic_energy": "O 100%", "motion": "stretches V–O and Al–O"}, {"frequency_cm-1": 1070, "symmetry": "B1", "relative_intensity": null, "raman_active": false, "kinetic_energy": "O 81%", "motion": "stretches V–O and Al–O"}, {"frequency_cm-1": 1077, "symmetry": "B1", "relative_intensity": null, "raman_active": false, "kinetic_energy": "O 92%", "motion": "stretches Al–O and V–O"}]}, "ground_state": {"method": "r²SCAN", "program": "dft", "energy_above_hull_meV_per_atom": 39, "magnetic_order": "none"}, "notes_on_the_results": {"notes": ["By symmetry, the optical modes are 6E2, seen in Raman spectra alone; 4A1 + 5E1, seen in both Raman and infrared spectra; and A2 + 5B1 + B2, seen in neither.", "The Born charges, as means over directions and each element's atoms, are 3.82 for Al, 3.77 for V and −1.90 for O. A line's dipole needn't follow from the mean Born charges, since their principal values run from −4.13 to −0.77 for O.", "The lowest vibration at Γ, at 20i cm⁻¹, is too near zero to tell whether the crystal would distort.", "The remaining notes are on the crystal's structure and ground state.", "The crystal lies 39 meV per atom above another structure of this formula, one from the Materials Project in space group P-1."]}, "run_times": {"this_property": ["r²SCAN DFPT Γ-point phonons, permittivity and Born charges with their ground state (12 atoms, 48 k-points, further k-points of its own for the field's response): 21 s on 16 vCPUs (AMD EPYC)."]}}